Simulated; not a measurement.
{"formula": "Hf2TiS6", "space_group": "C2/m", "property": "electronic permittivity and Born charges", "method": {"name": "HSE06 perturbation theory, with the ions held, on the structure from r²SCAN+rVV10", "program": "dft", "known_error": "In our tests of HSE06 on 19 crystals without moments, the electronic permittivity was typically 2% from the measured one, and at worst 35% too low."}, "notes": ["The indices and the reflectance, at normal incidence, hold well below the gap and above the vibrations, and the polarisability is by Clausius and Mossotti's relation. A single permittivity is a mean over directions, and the single index and the reflectance follow from the mean electronic permittivity. The principal indices are listed lowest first, and the birefringence is their spread.", "Tensors have x along a and y in the plane of a and b, and a Born tensor is that of the atom at its site's listed position, with a row for each direction of the field. An element's sites are numbered in the structure's order.", "The structure's stability wasn't tested in HSE06.", "The values leave out spin–orbit coupling."], "caution": "Some of these results are doubtful; see the notes after them.", "structure": {"cell": {"a": 13.21, "b": 3.564, "c": 8.495, "beta": 105.65}, "sites": [["Hf", "4i", 0.3342, 0, 0.6719], ["Ti", "2a", 0, 0, 0], ["S", "4i", 0.0262, 0, 0.2949], ["S", "4i", 0.306, 0, 0.3623], ["S", "4i", 0.3689, 0, 0.9778]], "relaxed_in": "r²SCAN+rVV10", "starting_structure": "a calculated one from the Alexandria database"}, "values": {"electronic_permittivity": 8.13, "refractive_index": 2.85, "principal_refractive_indices": [2.243, 3.098, 3.123], "birefringence": 0.88, "reflectance_below_the_gap": 0.231, "electronic_polarisability_Å3_per_formula_unit": 32.4, "electronic_permittivity_tensor": [[6.0, 0, 1.86], [0, 9.76, 0], [1.86, 0, 8.63]], "born_charges_e": [{"site": "Hf", "mean": 5.03, "tensor": [[3.1, 0, 2.13], [0, 6.26, 0], [2.28, 0, 5.74]]}, {"site": "Ti", "mean": 5.22, "tensor": [[2.55, 0, 1.69], [0, 7.62, 0], [1.42, 0, 5.48]]}, {"site": "S1", "mean": -2.47, "tensor": [[-1.39, 0, -0.98], [0, -3.04, 0], [-1.04, 0, -2.99]]}, {"site": "S2", "mean": -2.6, "tensor": [[-1.59, 0, -1.02], [0, -3.21, 0], [-1.06, 0, -2.99]]}, {"site": "S3", "mean": -2.57, "tensor": [[-1.4, 0, -0.98], [0, -3.82, 0], [-0.9, 0, -2.5]]}]}, "ground_state": {"method": "r²SCAN+rVV10", "program": "dft", "energy_above_hull_meV_per_atom": 14, "magnetic_order": "none"}, "notes_on_the_results": {"notes": ["Those differ slightly, which adds to the error of any difference between the runs, and can by itself fail a check.", "The field's first k-mesh was too coarse, so HSE06's response is from a finer one.", "Light that passes straight through the layers has indices of 3.098 and 3.123, which differ by 0.026.", "Where the gap without exact exchange is narrow or closed, as it is here, HSE06's electronic permittivity can be far off.", "The remaining notes are on the crystal's structure and ground state.", "At its size, the gap in r²SCAN+rVV10 is typically 20 to 40% too narrow, by our tests, and can be under half the real one."]}, "run_times": {"this_property": ["HSE06 single point (9 atoms, 48 k-points): 17 s on 16 vCPUs (AMD EPYC).", "HSE06 DFPT permittivity and Born charges with their ground state (9 atoms, 48 k-points): 18 min on 16 vCPUs (AMD EPYC).", "r²SCAN DFPT permittivity and Born charges with their ground state (9 atoms, 48 k-points): 57 s on 16 vCPUs (AMD EPYC).", "r²SCAN DFPT permittivity and Born charges with their ground state (9 atoms, 225 k-points, further k-points of its own for the field's response): 39 s on 16 vCPUs (AMD EPYC).", "HSE06 DFPT permittivity and Born charges with their ground state (9 atoms, 192 k-points, further k-points of its own for the field's response): 3.1 min on 32 vCPUs (AMD EPYC).", "Together these used 6.8 vCPU-hours."]}}